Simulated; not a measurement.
{"formula": "Ti5Pt6Al", "space_group": "Cmmm", "property": "relaxed structure and formation energy", "method": {"name": "r²SCAN", "program": "our DFT code", "known_error": "On alloys and other crystals with few anions or none in our tests, it missed measured formation enthalpies by 0.05 eV per atom and volumes by 1.5% on average. Its competing phases and elements may have used any of our builds. Put on one zero, their energies agreed within 0.13 meV per atom in nine of ten, but about one magnetic run in fifty ended in another state."}, "notes": ["A learned potential took the relaxation's first steps, and DFT finished it. No distortion of lower symmetry was looked for, except any that an order of spins or orbitals brings, so the crystal may be unstable against one.", "The values with spin–orbit coupling rest on a further run, with no atom moved and the spins started along c. All the others leave it out. In our tests on six compounds, our DFT code and VASP differed by 0.01 eV per atom on average in the coupling's effect on the formation energy.", "The hull is built from a list of measured and predicted phases of these elements, in the same method. Most of those were relaxed by a learned potential and then loosely by DFT, which in a few left the potential's cell as it was.", "In our tests the cohesive energies of 22 transition metals missed by 0.4 eV per atom on average, and a compound carries its elements' errors in proportion.", "The states at the Fermi level are averaged over about 0.1 eV.", "A label such as Ti1 counts that element's sites, in the structure's order.", "The formation energy is relative to ω-Ti (lower in r²SCAN than its usual form), fcc Pt and fcc Al.", "Our list of phases has no other structure of this formula, so none was compared.", "r²SCAN can give a metal moments that are too large, or that the real one lacks, and can choose the wrong order."], "values": {"formation_energy_eV_per_atom": -0.995, "energy_above_hull_meV_per_atom": 28, "cohesive_energy_eV_per_atom": 6.09, "band_gap_eV": 0.0, "states_at_fermi_level_per_eV_per_atom": 0.56, "unenhanced_sommerfeld_coefficient_mJ_per_K2_per_mol_of_atoms": 1.32, "density_g_per_cm3": 13.05, "volume_Å3_per_atom": 15.23, "magnetic_order": "ferrimagnetic", "kind_of_order_is_decided_in_this_method": true, "net_moment_μB_per_formula_unit": 0.76, "formation_energy_with_spin_orbit_eV_per_atom": -0.983, "band_gap_with_spin_orbit_eV": 0.0, "states_at_fermi_level_with_spin_orbit_per_eV_per_atom": 0.57, "dimensions_of_bonding": 3, "is_polar": false, "nearest_neighbours_Å": {"Pt–Al": 2.73, "Ti–Pt": 2.75}, "neighbours": {"Ti1": "8 Pt (4 at 2.77 and 4 at 2.80 Å) and 4 Ti at 2.83 Å [cuboctahedron]", "Ti2": "8 Pt (2 at 2.76, 4 at 2.77 and 2 at 2.81 Å) and 4 Ti (2 at 2.79 and 2 at 2.83 Å) [cuboctahedron]", "Ti3": "8 Pt (4 at 2.75 and 4 at 2.76 Å), 2 Ti at 2.79 Å and 2 Al at 2.83 Å [cuboctahedron]", "Pt1": "2 Al at 2.73 Å, 6 Ti (2 at 2.75, 2 at 2.80 and 2 at 2.81 Å) and 4 Pt at 2.82 Å [cuboctahedron]", "Pt2": "7 Ti (1 at 2.75, 3 at 2.76 and 3 at 2.77 Å), 1 Al at 2.77 Å and 4 Pt at 2.82 Å [cuboctahedron]", "Al": "8 Pt (4 at 2.73 and 4 at 2.77 Å) and 4 Ti at 2.83 Å [cuboctahedron]"}, "shortest_distances_of_other_pairs_Å": {"Al–Al": 3.98}, "lowest_mixture_of_other_formulas": [{"formula": "TiPt", "space_group": "P2_1/m", "share_of_atoms": 0.833, "formation_energy_eV_per_atom": -1.005, "structure_is_by_analogy": true}, {"formula": "PtAl", "space_group": "P2_13", "share_of_atoms": 0.167, "formation_energy_eV_per_atom": -1.11, "structure_is_from": "the Materials Project"}], "energy_above_that_mixture_meV_per_atom": 28}, "structure": {"cell": {"a": 3.98, "b": 11.97, "c": 7.674}, "sites": [["Ti", "2a", 0, 0, 0], ["Ti", "4i", 0, 0.3319, 0], ["Ti", "4j", 0, 0.3318, 0.5], ["Pt", "4l", 0, 0.5, 0.2561], ["Pt", "8n", 0, 0.1667, 0.2502], ["Al", "2d", 0, 0, 0.5]], "relaxed_in": "r²SCAN", "before_relaxation": {"source": "a calculated one from the Alexandria database", "space_group": "Cmmm", "cell": {"a": 4.001, "b": 12.03, "c": 7.694}, "sites": [["Ti", "2a", 0, 0, 0], ["Ti", "4i", 0, 0.3316, 0], ["Ti", "4j", 0, 0.333, 0.5], ["Pt", "4l", 0, 0.5, 0.2546], ["Pt", "8n", 0, 0.1669, 0.2516], ["Al", "2d", 0, 0, 0.5]]}}, "run_times": {"relaxation_and_ground_state": ["The learned potential PET-MAD, first guess at the structure, which DFT may not use (12 atoms): 16 s on 4 vCPUs (AMD EPYC).", "Our DFT code, r²SCAN single point, 2 runs (12 atoms): 13 s (240 k-points, light settings) and 15 s (48 k-points, spin-polarised) on 4 vCPUs (AMD EPYC).", "Our DFT code, r²SCAN single point, 26 runs (spin-polarised): from 9 s (12 atoms, 240 k-points, light settings) to 82 s (24 atoms, 150 k-points, light settings) on 16 vCPUs, summing to 15 min.", "Our DFT code, r²SCAN relaxation, 5 runs (spin-polarised): from 29 s (12 atoms, 600 k-points, 3 steps) to 2.4 min (24 atoms, 300 k-points, 4 steps) on 16 vCPUs (AMD EPYC), summing to 4.7 min.", "Our DFT code, r²SCAN single point, 8 runs (24 atoms, spin-polarised, light settings): from 46 s (160 k-points) to 4.3 min (120 k-points) on 16 vCPUs, summing to 13 min.", "Our DFT code, r²SCAN single point with band energies (12 atoms, 600 k-points, bands at 204 k-points, spin-polarised): 39 s on 16 vCPUs (AMD EPYC).", "Our DFT code, r²SCAN single point with density of states (12 atoms, 96 k-points, 768-point k-mesh for the density of states, spin-polarised): 25 s on 16 vCPUs (AMD EPYC).", "Our DFT code, r²SCAN+SOC single point with density of states (12 atoms, 96 k-points, 768-point k-mesh for the density of states): 67 s on 16 vCPUs (AMD EPYC).", "Together these used 9.4 vCPU-hours."]}}